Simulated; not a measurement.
{"formula": "LaYbO3", "space_group": "Pnma", "property": "electric field gradients and quadrupole couplings", "method": {"name": "r²SCAN", "program": "dft", "known_error": "In our tests on 74 crystals, none a known magnet or with a U, 83 quadrupole couplings lay typically 10% from the measured ones, but small ones can be far off, and in four salts with nearly degenerate d orbitals Fe's Mössbauer splittings were mostly 1.6 to 3 times too large."}, "notes": ["The gradients are for atoms at rest. Vzz is the tensor's principal value of largest size. A coupling is the size of eQVzz/h, for the isotope's tabulated quadrupole moment Q (Stone, IAEA, INDC(NDS)-0833, 2021). A site's number counts its element's sites in the structure's order.", "Spin–orbit coupling is left out, which can move the gradients at and beside Yb. In our tests it moved some heavy elements' by next to nothing, and Bi's in Bi₂Se₃ by over half.", "The gradients are those of the magnetic state, whose order, uneven filling of the orbitals or slight distortion can give a site a gradient or an asymmetry that the structure's symmetry forbids. Where it makes a site's atoms differ, the largest is given. An NQR line leaves out the hyperfine field of that order, which would split it.", "The remaining notes are on the crystal's structure and ground state.", "r²SCAN binds trivalent Yb too weakly, by about 0.6 eV for each Yb atom beyond its usual error, and divalent YbCl₂ by 0.4, in our tests against measurement. It also puts Yb's filled 4f levels too high, which narrows the gap of a compound of divalent Yb or closes it.", "Beside the open 4f shell of trivalent Ce, Eu or Yb, the gap in r²SCAN usually opens at the 4f levels, and was 4 to 8 times too narrow in our tests on five oxides.", "With spin–orbit coupling a gap in r²SCAN is usually too narrow, so it needn't be nearer the real one than the gap without.", "r²SCAN can choose the wrong magnetic order, or give one to a crystal that really has none."], "caution": "Some of these results are doubtful; see the notes after them.", "values": {"sites": {"La": {"Vzz_1e21_V_per_m2": -15.3, "asymmetry": 0.57, "Vzz_axis": "at 66° to its shortest bond (to O)", "isotope": "139La", "quadrupole_coupling_size_MHz": 76.1, "highest_NQR_line_MHz": 15.8}, "Yb": {"Vzz_1e21_V_per_m2": null}, "O1": {"Vzz_1e21_V_per_m2": 0.61, "asymmetry": 0.98, "isotope": "17O", "quadrupole_coupling_size_MHz": 0.378, "highest_NQR_line_MHz": 0.1}, "O2": {"Vzz_1e21_V_per_m2": 2.01, "asymmetry": 0.43, "isotope": "17O", "quadrupole_coupling_size_MHz": 1.24, "highest_NQR_line_MHz": 0.361}}}, "structure": {"cell": {"a": 6.016, "b": 8.407, "c": 5.834}, "sites": [["La", "4c", 0.0491, 0.25, 0.4845], ["Yb", "4a", 0, 0, 0], ["O", "4c", 0.4452, 0.25, 0.6224], ["O", "8d", 0.1975, 0.5658, 0.6967]], "relaxed_in": "r²SCAN", "starting_structure": "a calculated one from the Materials Project"}, "ground_state": {"method": "r²SCAN", "program": "dft", "energy_above_hull_meV_per_atom": 0, "magnetic_order": "ferromagnetic", "kind_of_order_is_decided_in_this_method": false}, "notes_on_the_results": {"notes": ["In 10²¹ V/m², Vzz comes out as +4.73 (asymmetry 0.51) at Yb. That isn't given as a value, since the f shell may be partly filled, and this calculation can't be relied on for which of its orbitals are filled.", "Where the asymmetry is near 1, Vzz's sign and axis say little.", "The remaining notes are on the crystal's structure and ground state.", "The magnetic order is undecided, since the lowest states are too close to rank with confidence.", "The gap depends on the order: in r²SCAN and on the same k-points, another state, with opposed spins and no net moment, has a gap that is 0.10 eV wider."]}, "run_times": {"this_property": ["r²SCAN single point with electric field gradients (20 atoms, 144 k-points, spin-polarised): 78 s on 16 vCPUs (AMD EPYC)."]}}